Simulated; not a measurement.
{"series": "The ions of Ru(chd)(CO)ₙ, in the gas", "what_changes": "the number of CO ligands, n", "about": "These values are gathered from the members' own records, and the series may have further members that aren't given here. A pair of members is compared in the methods that have both. The methods disagree on it if two put it in opposite orders, each by more than any stated margin, and it's otherwise too close to tell if one is within that margin. Signs are counted likewise. A percentage is null where the mean size is within the margin. Agreement between methods doesn't show that they're right.", "quantities": [{"quantity": "the vertical ionisation energy, in eV", "methods_and_checks": ["Single points in PySCF, in a triple-zeta basis with diffuse functions (quadruple zeta for CCSD(T)), on ωB97X-D3(BJ) structures, with a shared spin–orbit shift and, unless the value is vertical, zero-point energy. A member may never have been made. The check that follows covers only the members that are marked as within it. On 24 measured vertical ionisation energies of transition metals' compounds (d⁰ and d¹⁰ halides and oxides, metallocenes and two carbonyls), ωB97M-V is off by a mean of 0.22 eV (2.3%), which passes the limit of 5% that was set beforehand, as do its trends."], "members": [{"member": "Ru(chd)", "ωB97M-V": 6.23, "PBE0-D3(BJ)": 6.15, "r²SCAN-D4": 6.15, "B2GP-PLYP-D3(BJ)": 6.33, "CCSD(T)": 6.37}, {"member": "Ru(chd)(CO)", "ωB97M-V": 7.34, "PBE0-D3(BJ)": 7.32, "r²SCAN-D4": 7.33, "B2GP-PLYP-D3(BJ)": 7.51}, {"member": "Ru(chd)(CO)2", "ωB97M-V": 7.84, "PBE0-D3(BJ)": 7.88, "r²SCAN-D4": 7.9, "B2GP-PLYP-D3(BJ)": 8.13}, {"member": "Ru(chd)(CO)3", "ωB97M-V": 8.09, "PBE0-D3(BJ)": 8.11, "r²SCAN-D4": 8.12, "B2GP-PLYP-D3(BJ)": 8.37}], "agreement": {"margin": 0.05, "all methods": {"on_each_member's_sign": {"agree": 4, "disagree": 0}, "on_each_pair's_order": {"agree": 6, "disagree": 0}}, "PBE0-D3(BJ) against ωB97M-V": {"on_each_member's_sign": {"agree": 4, "disagree": 0}, "on_each_pair's_order": {"agree": 6, "disagree": 0}, "mean_difference": -0.01, "mean_absolute_difference_as_percent_of_the_mean_size": 0.5, "mean_absolute_difference_in_changes_between_members_as_percent_of_their_mean_size": 6.6}, "r²SCAN-D4 against ωB97M-V": {"on_each_member's_sign": {"agree": 4, "disagree": 0}, "on_each_pair's_order": {"agree": 6, "disagree": 0}, "mean_difference": 0.0, "mean_absolute_difference_as_percent_of_the_mean_size": 0.6, "mean_absolute_difference_in_changes_between_members_as_percent_of_their_mean_size": 7.6}, "B2GP-PLYP-D3(BJ) against ωB97M-V": {"on_each_member's_sign": {"agree": 4, "disagree": 0}, "on_each_pair's_order": {"agree": 6, "disagree": 0}, "mean_difference": 0.21, "mean_absolute_difference_as_percent_of_the_mean_size": 2.8, "mean_absolute_difference_in_changes_between_members_as_percent_of_their_mean_size": 11.2}}}, {"quantity": "the adiabatic ionisation energy, in eV", "methods_and_checks": ["Single points in PySCF, in a triple-zeta basis with diffuse functions (quadruple zeta for CCSD(T)), on ωB97X-D3(BJ) structures, with a shared spin–orbit shift and, unless the value is vertical, zero-point energy. A member may never have been made. Each ion has the lowest form that any start reached. Other isomers weren't searched for, and may lie lower. The check that follows covers only the members that are marked as within it. On 23 measured adiabatic ionisation energies of transition metals' compounds (small oxides, carbonyls, Cp compounds and three monofluorides), ωB97M-V is off by a mean of 0.22 eV (2.9%), which passes the limit of 5% that was set beforehand, as do its trends."], "members": [{"member": "Ru(chd)", "ωB97M-V": 6.06, "PBE0-D3(BJ)": 6.04, "r²SCAN-D4": 6.05, "B2GP-PLYP-D3(BJ)": 6.21, "CCSD(T)": 6.26}, {"member": "Ru(chd)(CO)", "ωB97M-V": 6.58, "PBE0-D3(BJ)": 6.67, "r²SCAN-D4": 6.75, "B2GP-PLYP-D3(BJ)": 6.95}, {"member": "Ru(chd)(CO)2", "ωB97M-V": 6.7, "PBE0-D3(BJ)": 6.86, "r²SCAN-D4": 6.98, "B2GP-PLYP-D3(BJ)": 7.22}, {"member": "Ru(chd)(CO)3", "ωB97M-V": 7.36, "PBE0-D3(BJ)": 7.46, "r²SCAN-D4": 7.5, "B2GP-PLYP-D3(BJ)": 7.7}], "agreement": {"margin": 0.05, "all methods": {"on_each_member's_sign": {"agree": 4, "disagree": 0}, "on_each_pair's_order": {"agree": 6, "disagree": 0}}, "PBE0-D3(BJ) against ωB97M-V": {"on_each_member's_sign": {"agree": 4, "disagree": 0}, "on_each_pair's_order": {"agree": 6, "disagree": 0}, "mean_difference": 0.0825, "mean_absolute_difference_as_percent_of_the_mean_size": 1.4, "mean_absolute_difference_in_changes_between_members_as_percent_of_their_mean_size": 13.7}, "r²SCAN-D4 against ωB97M-V": {"on_each_member's_sign": {"agree": 4, "disagree": 0}, "on_each_pair's_order": {"agree": 6, "disagree": 0}, "mean_difference": 0.145, "mean_absolute_difference_as_percent_of_the_mean_size": 2.2, "mean_absolute_difference_in_changes_between_members_as_percent_of_their_mean_size": 22.4}, "B2GP-PLYP-D3(BJ) against ωB97M-V": {"on_each_member's_sign": {"agree": 4, "disagree": 0}, "on_each_pair's_order": {"agree": 6, "disagree": 0}, "mean_difference": 0.345, "mean_absolute_difference_as_percent_of_the_mean_size": 5.2, "mean_absolute_difference_in_changes_between_members_as_percent_of_their_mean_size": 28.4}}}, {"quantity": "the adiabatic electron affinity, in eV", "methods_and_checks": ["Single points in PySCF, in a triple-zeta basis with diffuse functions (quadruple zeta for CCSD(T)), on ωB97X-D3(BJ) structures, with a shared spin–orbit shift and, unless the value is vertical, zero-point energy. A member may never have been made. Each ion has the lowest form that any start reached. Other isomers weren't searched for, and may lie lower. The check that follows covers only the members that are marked as within it. On 36 measured adiabatic electron affinities of transition metals' compounds (mostly oxides and carbonyls, with only two halides), ωB97M-V is off by a mean of 0.20 eV (9.8%), which passes the limit of 12% that was set beforehand, as do its trends."], "members": [{"member": "Ru(chd)", "ωB97M-V": 0.28, "PBE0-D3(BJ)": 0.41, "r²SCAN-D4": 0.5, "B2GP-PLYP-D3(BJ)": 0.38, "CCSD(T)": 0.5}, {"member": "Ru(chd)(CO)", "ωB97M-V": 0.72, "PBE0-D3(BJ)": 0.8, "r²SCAN-D4": 0.88, "B2GP-PLYP-D3(BJ)": 0.81}, {"member": "Ru(chd)(CO)2", "ωB97M-V": 1.12, "PBE0-D3(BJ)": 1.23, "r²SCAN-D4": 1.34, "B2GP-PLYP-D3(BJ)": 1.21}, {"member": "Ru(chd)(CO)3", "note": "Ru(chd)(CO)3⁻ has 1 stretched or broken Ru–C bond (3.55 Å). So this value isn't comparable with an intact ion's.", "ωB97M-V": 0.29, "PBE0-D3(BJ)": 0.54, "r²SCAN-D4": 0.7, "B2GP-PLYP-D3(BJ)": 0.5}], "agreement": {"margin": 0.05, "all methods": {"on_each_member's_sign": {"agree": 4, "disagree": 0}, "on_each_pair's_order": {"agree": 5, "disagree": 0, "too_close_to_tell": 1}}, "PBE0-D3(BJ) against ωB97M-V": {"on_each_member's_sign": {"agree": 4, "disagree": 0}, "on_each_pair's_order": {"agree": 5, "disagree": 0, "too_close_to_tell": 1}, "mean_difference": 0.142, "mean_absolute_difference_as_percent_of_the_mean_size": 23.7, "mean_absolute_difference_in_changes_between_members_as_percent_of_their_mean_size": 18.0}, "r²SCAN-D4 against ωB97M-V": {"on_each_member's_sign": {"agree": 4, "disagree": 0}, "on_each_pair's_order": {"agree": 5, "disagree": 0, "too_close_to_tell": 1}, "mean_difference": 0.253, "mean_absolute_difference_as_percent_of_the_mean_size": 41.9, "mean_absolute_difference_in_changes_between_members_as_percent_of_their_mean_size": 25.4}, "B2GP-PLYP-D3(BJ) against ωB97M-V": {"on_each_member's_sign": {"agree": 4, "disagree": 0}, "on_each_pair's_order": {"agree": 5, "disagree": 0, "too_close_to_tell": 1}, "mean_difference": 0.122, "mean_absolute_difference_as_percent_of_the_mean_size": 20.3, "mean_absolute_difference_in_changes_between_members_as_percent_of_their_mean_size": 12.5}}}, {"quantity": "the peak of the total cross section for ionisation by electrons, in Å²", "methods_and_checks": ["The binary-encounter-Bethe (BEB) model, on PySCF's Hartree–Fock orbitals with its threshold moved to DFT's ionisation energy, or on G₀W₀'s levels from ωB97X-D3(BJ). Both have core potentials beyond Ne. On 1 measured peak cross section of a transition metal's compound, BEB on Hartree–Fock's levels is off by 0.30 Å² (2.0%), but that is too few to judge."], "members": [{"member": "Ru(chd)", "BEB on Hartree–Fock's levels": 22.4, "BEB on G₀W₀'s levels": 25.9}, {"member": "Ru(chd)(CO)", "BEB on Hartree–Fock's levels": 23.0, "BEB on G₀W₀'s levels": 26.6}, {"member": "Ru(chd)(CO)2", "BEB on Hartree–Fock's levels": 24.0, "BEB on G₀W₀'s levels": 28.3}, {"member": "Ru(chd)(CO)3", "BEB on Hartree–Fock's levels": 25.7, "BEB on G₀W₀'s levels": 30.5}], "agreement": {"BEB on G₀W₀'s levels against BEB on Hartree–Fock's levels": {"on_each_member's_sign": {"agree": 4, "disagree": 0}, "on_each_pair's_order": {"agree": 6, "disagree": 0}, "mean_difference": 4.05, "mean_absolute_difference_as_percent_of_the_mean_size": 17.0, "mean_absolute_difference_in_changes_between_members_as_percent_of_their_mean_size": 42.2}}}, {"quantity": "the mean static electronic polarisability, in Å³", "methods_and_checks": ["ωB97M-V without its VV10 term, in PySCF, with all electrons in x2c-TZVPPall and diffuse functions. The polarisability is the electronic part alone, from the dipole in small static fields. The check that follows covers only the members that are marked as within it. On 16 measured polarisabilities (of hydrides, halides, three metallocenes and OsO4), ωB97M-V is off by a mean of 0.31 Å³ (3.6%), which passes the limit of 6% that was set beforehand, as do its trends."], "members": [{"member": "Ru(chd)", "ωB97M-V": 14.8}, {"member": "Ru(chd)(CO)", "ωB97M-V": 17.1}, {"member": "Ru(chd)(CO)2", "ωB97M-V": 19.5}, {"member": "Ru(chd)(CO)3", "ωB97M-V": 21.4}]}]}